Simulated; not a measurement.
{"subject": "Segregation of Ti in place of Al to the coincidence interface of Al3Sc(111) with Ta-terminated WC-type TaN(0001)", "series": ["Guests in place of Al at the coincidence interface of Al3Sc(111) with Ta-terminated WC-type TaN(0001), in which the guest changes", "Ti in place of Al at the interfaces of Al3Sc (L12), in which the other material or the faces that meet changes"], "method": "Plane-wave PAW r²SCAN, at a cutoff of 510 eV, with no spin–orbit coupling, zero-point energy or entropy. The periodic cell has 156 sites and one guest for every 0.87 nm² of the interface, 10.0 Å from its images. Its size is fixed, and its second interface, whose atoms are held, is 14.3 Å away across the Al3Sc. The learned potential PET-MAD proposed forms at the interface from 24 starts. r²SCAN relaxed 2 of those forms, mostly the likeliest to be lowest. The perfect crystal, in a cell of 108 sites, was searched likewise. Throughout, the perfect crystal included, the guest replaces one Al atom. It may prefer another sort of site, which isn't compared here. A guest beside a vacancy wasn't tried, and a large one may lie lower there. Nor was it tried on the sites of the TaN or inside that, where it may lie lower. Relaxations ran to 0.015 eV/Å, looser than the program's default, on 4 k-points with a Gaussian smearing of 0.25 eV. Each energy is a single point on 27 k-points, at a smearing of 0.15 eV, with a search for lower electronic states, extrapolated to no smearing. In those the program solves a few k-points and interpolates to the rest, which isn't its default, and the search's trials take a coarser mesh. The other cells' meshes are about as dense. The other methods are such single points on r²SCAN's lowest structures, scaled to their own volume of Al3Sc: PBEsol (480 eV, lengths × 0.9961) and RPBE (480 eV, lengths × 1.0128). Neighbours are an element's atoms up to 1.25 times as far as its nearest. A Bader charge is left out where the program warned that the basins are ill-defined. A segregation energy is a form's energy less that of the guest's lowest form in the perfect crystal, so a negative one means that the interface binds it. Whether the guest would dissolve or precipitate isn't tested.", "known_errors": "In our tests on 6 cases at interfaces, twice the area moved the lowest segregation energy by 0.04 eV on average (8% of the mean size, and at most 0.11 eV), and the change in the work of separation by 0.07 eV on average (8% of the mean size, and at most 0.18 eV). Harder searches on other potentials found a form over 0.05 eV lower, in the bulk or at the interface, in none of 20 random cases, and on the faces in 4 of 20. None of those tests had a compound wire or SiO2. ", "lab_check": "Too few measurements could be compared to pass or fail our segregation energies at interfaces. Against the only one, a loosely measured enthalpy at Al's interface with Al₂O₃, r²SCAN bound the guest too weakly, by 57% of the measured size.", "clean_interface": {"method": "r²SCAN", "surface_cells_of_wire_and_partner": [1, 4], "angle_between_their_shortest_lattice_vectors_deg": 0.0, "wire_strain_percent": 0, "partner_principal_strains_percent": [-1.6, -1.6], "wire_thickness_A": 14.3, "partner_thickness_A": 11.1, "wire_atoms_in_a_full_layer": 12, "wire_atoms_added_at_the_interface": 0, "wires_outer_layers": [{"atoms": 12, "spacing_from_the_partners_first_layer_A": 2.37}], "pairs_across_the_interface": {"Al-N": {"shortest_A": 3.78}, "Al-Ta": {"shortest_A": 2.82, "within_3.49_A": {"pairs_per_nm2": 31.1, "mean_A": 2.85}}, "Sc-N": {"shortest_A": 4.02}, "Sc-Ta": {"shortest_A": 3.06, "within_4.08_A": {"pairs_per_nm2": 10.4, "mean_A": 3.06}}}, "work_of_separation_J_m2": 4.36, "work_of_parting_one_layer_within_the_wire_J_m2": 2.73, "found_by": "learned potentials' searches over translations and the number of the wire's formula units, with the lowest forms relaxed in r²SCAN. The orientation and termination were chosen, and the interface was kept sharp."}, "in_the_perfect_crystal": [{"form": "in place of Al", "r²SCAN": {"site_without_the_guest": {"neighbours": "4 Sc at a mean 2.89 Å and 8 Al at a mean 2.89 Å", "Voronoi_volume_A3": 17.1}, "guest_to_neighbours_A": {"Al": [2.86, 2.86, 2.86, 2.86, 2.86, 2.86, 2.86, 2.86], "Sc": [2.93, 2.93, 2.93, 2.93]}, "guest_Voronoi_volume_A3": 16.9, "largest_move_of_the_host_A": 0.05, "guest_Bader_charge_e": 0.7, "guest_Hirshfeld_moment_muB": 1.27}, "PBEsol": {"guest_Hirshfeld_moment_muB": 0.66}, "RPBE": {"guest_Hirshfeld_moment_muB": 1.03}}], "at_the_interface": [{"form": "in place of Al, 1.1 Å from the plane", "such_places_per_nm2": 10.37, "r²SCAN": {"site_without_the_guest": {"neighbours": "3 Ta at a mean 2.85 Å, 6 Al at a mean 2.93 Å, 3 Sc at a mean 2.92 Å and 1 N at a mean 3.78 Å", "Voronoi_volume_A3": 17.4}, "guest_to_neighbours_A": {"Al": [2.82, 2.82, 2.91, 2.91, 2.99, 2.99], "Ta": [2.84, 2.84, 2.85], "Sc": [2.94, 2.94, 3.03], "N": [3.77]}, "guest_Voronoi_volume_A3": 17.3, "largest_move_of_the_host_A": 0.06, "guest_Hirshfeld_moment_muB": 0.0, "segregation_energy_eV": 0.08}, "PBEsol": {"guest_Hirshfeld_moment_muB": 0.0}, "RPBE": {"guest_Hirshfeld_moment_muB": 0.0}}, {"form": "in place of Al, 3.6 Å from the plane", "such_places_per_nm2": 10.37, "r²SCAN": {"site_without_the_guest": {"neighbours": "4 Sc at a mean 2.88 Å and 8 Al at a mean 2.92 Å", "Voronoi_volume_A3": 17.3}, "guest_to_neighbours_A": {"Al": [2.83, 2.83, 2.88, 2.88, 2.9, 2.91, 2.97, 2.98], "Sc": [2.88, 2.92, 2.93, 2.93]}, "guest_Voronoi_volume_A3": 17.3, "largest_move_of_the_host_A": 0.05, "guest_Hirshfeld_moment_muB": 1.35, "segregation_energy_eV": 0.34}}], "lowest_form": {"segregation_energy_eV": {"r²SCAN": 0.08, "PBEsol": -0.12, "RPBE": -0.01}, "agreement": "The methods disagree on the sign. In PBEsol the interface binds the guest. In r²SCAN the guest prefers the bulk. In RPBE the value is within 0.05 eV of zero. They span 0.20 eV, or 167% of the largest."}, "cohesion": {"method": "The cell is parted between its two materials by 13 Å of vacuum, with a dipole correction, and relaxed. The change in the work of separation is the guest's energy on the faces less that in its lowest form at the interface (Rice and Wang's measure), so a positive one strengthens it and a negative one embrittles it. This is ideal brittle parting, with no plasticity, and it matters only as far as the guest gathers there. r²SCAN relaxed 4 of the potential's forms on the faces. The two materials stay joined at the cell's second interface.", "lab_check": "This sort missed its lab check, of the sign of a guest's effect on adhesion. With the guest in the lowest form that counted on either face, r²SCAN (in some cases r²SCAN+rVV10) had the right sign in 12 of 13 cases where it lowers a measured adhesion, and in 6 of 11 where it raises one (3 of 11 before we found values on oxides' faces unsound, and stopped counting them). With the guest kept on the wire's face those were 9 of 13 and 9 of 11. Most of the measurements are loose, and a bare face can be far more reactive than a real one.", "doubts": ["Some of these results are doubtful; see the notes after them."], "with_the_guest_on_the_face_of_the_wire": {"form": "in place of Al, 2.4 Å beneath the outermost plane of the face of Al3Sc", "r²SCAN": {"site_without_the_guest": {"neighbours": "8 Al at a mean 2.92 Å and 4 Sc at a mean 2.88 Å", "Voronoi_volume_A3": 17.3}, "guest_to_neighbours_A": {"Al": [2.85, 2.85, 2.88, 2.88, 2.91, 2.91, 2.92, 2.92], "Sc": [2.87, 2.92, 2.92, 2.98]}, "guest_Voronoi_volume_A3": 17.3, "largest_move_of_the_host_A": 0.08, "guest_Bader_charge_e": 0.67, "guest_Hirshfeld_moment_muB": 1.21, "change_in_work_function_eV": -0.06, "segregation_energy_eV": 0.0}, "PBEsol": {"guest_Hirshfeld_moment_muB": 0.66}, "RPBE": {"guest_Hirshfeld_moment_muB": 0.94}, "change_in_work_of_separation_eV_per_guest": {"r²SCAN": -0.07, "PBEsol": 0.12, "RPBE": 0.07}, "at_this_coverage": {"r²SCAN": {"J_m2": -0.01, "percent_of_the_clean_work": -0.3}}, "agreement": "The methods disagree on the sign. In r²SCAN it lowers the work of separation of the interface. In PBEsol and RPBE it raises the work of separation of the interface. They span 0.19 eV, or 158% of the largest."}, "with_the_guest_on_the_face_of_the_other_material": {"form": "2.1 Å beyond the outermost plane of the face of TaN, with one Al site left empty on the other face", "r²SCAN": {"site_without_the_guest": {"neighbours": "6 Al at a mean 2.91 Å and 3 Sc at a mean 2.95 Å"}, "guest_to_neighbours_A": {"Ta": [2.72, 2.72, 2.72]}, "largest_move_of_the_host_A": 0.2, "guest_Hirshfeld_moment_muB": 1.75, "change_in_work_function_eV": -1.19, "segregation_energy_eV": 0.31}, "PBEsol": {"guest_Hirshfeld_moment_muB": 1.58}, "RPBE": {"guest_Hirshfeld_moment_muB": 1.63}, "change_in_work_of_separation_eV_per_guest": {"r²SCAN": 0.23, "PBEsol": 0.92, "RPBE": 0.53}, "at_this_coverage": {"r²SCAN": {"J_m2": 0.04, "percent_of_the_clean_work": 1.0}}, "agreement": "The methods agree on the sign. In r²SCAN, PBEsol and RPBE it raises the work of this parting, which isn't the easiest. They span 0.69 eV, or 75% of the largest."}, "notes_on_the_results": {"doubts": ["In r²SCAN, on the faces, the cell without the guest is magnetic, which may be an artefact.", "The clean Al3Sc parts more easily within itself, so this isn't where the joint would break, and its own atoms may also gain by staying on the other face."]}}, "structure": {"about": "The lowest form at the interface, relaxed in r²SCAN, in Å, from the guest outwards. The interface is normal to z.", "cell": [[8.669, 5.005, 0.0], [-8.669, 5.005, 0.0], [-2.89, 1.668, 25.415]], "atoms": "Ti 0.00 0.00 0.00; Al 2.82 0.00 -0.03; Al 1.41 -2.45 -0.03; Ta 1.42 0.85 2.31; Ta -0.03 -1.66 2.31; Ta -1.50 0.86 2.27; Al -1.46 2.51 -0.02; Al -2.91 0.01 -0.02; Sc 1.45 2.54 -0.24; Sc -1.47 -2.53 -0.24; Al -1.45 -0.78 -2.49; Al -0.05 1.65 -2.49; Sc 1.46 -0.84 -2.52; N -0.03 0.02 3.77; Ta 2.84 -1.64 2.30; Ta -2.90 -1.64 2.31; Ta -0.03 3.33 2.31; Al -2.89 1.67 -2.52; Al 2.89 1.67 -2.54; Al 0.00 -3.34 -2.54; N 2.87 0.02 3.77; N 1.42 -2.49 3.77; N 1.42 2.52 3.78; N -1.47 -2.49 3.78; N -1.48 2.52 3.78; N -2.92 0.02 3.78; Ta 4.31 0.86 2.24; Sc 4.31 -2.49 -0.24; Al -4.35 -2.45 -0.02; Ta -2.93 3.35 2.32; Ta -4.37 0.86 2.32; Al 4.33 -0.80 -2.53; Al 2.86 -3.35 -2.53; Sc -4.36 -0.83 -2.50; Al -0.03 -1.66 -4.88; Al 1.42 0.85 -4.88; Sc -1.47 0.85 -4.89; Ta 1.42 0.85 5.21; Ta -0.03 -1.65 5.21; Ta -1.47 0.85 5.20; Al -5.76 0.01 -0.02; Al 5.78 -0.02 -0.02; Al 2.87 -1.66 -4.89; Al -0.02 3.34 -4.88; Al -2.91 -1.65 -4.88; Ta 2.86 -1.65 5.20; Ta -0.03 3.35 5.21; Ta -2.92 -1.65 5.21; N 4.31 2.52 3.77; N -0.02 5.02 3.77; N -4.37 2.52 3.78; Ta -5.79 -1.65 2.32; Al 5.75 1.68 -2.54; Sc 4.31 0.85 -4.89; Sc 1.42 -4.16 -4.89; Al -4.36 0.84 -4.89; N -0.03 0.02 6.66; Ta 4.31 0.85 5.20; Ta 2.86 3.35 5.21; Ta -1.47 -4.15 5.21; Ta -2.92 3.35 5.21; Ta -4.36 0.85 5.21; N 5.75 0.02 3.77; N -5.81 0.02 3.77; Al -0.02 0.01 -7.24; N 2.86 0.02 6.66; N 1.42 -2.49 6.66; N 1.42 2.52 6.66; N -1.47 -2.49 6.66; N -1.47 2.52 6.66; N -2.92 0.02 6.66; Ta 7.20 0.84 2.32; Ta -7.26 0.84 2.24; Sc 7.20 -0.81 -2.50; Al -7.25 -0.82 -2.54; Al 5.76 -1.65 -4.89; Al -5.80 -1.66 -4.89; Al 2.86 0.01 -7.24; Al 1.42 -2.49 -7.25; Al -2.92 0.01 -7.25; Al -1.47 2.52 -7.25; Sc 1.42 2.51 -7.26; Sc -1.47 -2.49 -7.26; Ta 1.42 0.85 8.11; Ta -0.03 -1.65 8.11; Ta -1.47 0.85 8.11; N 4.31 2.52 6.66; N -4.36 2.52 6.66; Al 8.62 -0.02 -0.02; Al 7.20 0.84 -4.89; Ta 2.86 -1.65 8.11; Ta -0.03 3.35 8.11; Ta -2.92 -1.65 8.11; N 5.75 0.02 6.66; Sc 4.31 -2.49 -7.27; Al -4.36 -2.48 -7.25; N -5.81 0.02 6.66; Ta -7.25 0.85 5.20; Ta 4.31 0.85 8.11; Ta 2.86 3.35 8.11; Ta -2.92 3.35 8.11; Ta -4.36 0.85 8.11; Al 5.76 0.01 -7.24; Al -5.80 0.01 -7.24; N -0.03 0.02 9.55; Al -0.01 1.69 -9.61; Al -1.47 -0.84 -9.61; Sc 1.42 -0.82 -9.64; N 2.87 0.02 9.55; N 1.42 -2.50 9.55; N 1.42 2.52 9.54; N -1.47 -2.49 9.54; N -1.47 2.51 9.55; N -2.91 0.02 9.55; Al 2.84 1.69 -9.61; Al -0.04 -3.31 -9.61; Al -2.93 1.69 -9.61; Al 4.31 -0.85 -9.61; Al 1.42 4.16 -9.61; Al 2.88 -3.31 -9.61; Al -2.90 -3.31 -9.61; Sc -4.36 -0.82 -9.64; N 4.31 2.51 9.55; N -4.36 2.52 9.54; Ta 7.20 0.85 8.11; Ta -7.25 0.85 8.11; N -8.69 0.02 6.66; Ta 1.42 0.85 11.00; Ta -0.03 -1.65 11.00; N 5.75 0.02 9.55; N -5.81 0.02 9.55; Ta -1.47 0.85 11.05; Al 8.64 0.01 -7.24; Ta 2.86 -1.65 11.00; Ta -0.03 3.35 11.00; Ta -2.92 -1.65 11.00; Ta -2.91 3.35 11.00; Ta -4.36 0.85 11.00; Ta 4.31 0.85 11.05; Sc -1.47 0.85 -11.90; Sc 7.20 -0.82 -9.64; Al 1.42 0.91 -12.09; Al -0.08 -1.69 -12.09; Al 0.03 3.32 -12.09; Al -2.86 -1.69 -12.09; Al 2.92 -1.69 -12.09; Ta -5.80 -1.65 11.00; Sc 4.31 0.85 -11.90; Sc 1.42 -4.16 -11.90; Al 2.81 3.32 -12.09; Al -1.47 -4.09 -12.09; N -8.69 0.02 9.55; Ta 7.20 0.85 11.00; Ta -7.25 0.85 11.05; Al 5.70 -1.69 -12.09; Al 4.31 -4.09 -12.09"}, "run_times": ["relaxations with the learned potential PET-MAD, which propose the guest's sites, 3 runs (108 to 156 atoms): 81 to 139 s each on 16 vCPUs (AMD EPYC).", "r²SCAN relaxation, 12 runs (108 to 156 atoms): 79 to 1,700 s each on 8 vCPUs (AMD EPYC, Intel Xeon).", "r²SCAN single point, with a search for lower electronic states, in the DFT code, 2 runs (108 atoms): 355 to 574 s each on 8 vCPUs (AMD EPYC, Intel Xeon).", "r²SCAN single point, with a search for lower electronic states, in the DFT code, 4 runs (108 to 156 atoms): 208 to 1,405 s each on 16 vCPUs (AMD EPYC, Intel Xeon).", "PBEsol stresses of the perfect crystal, for its lattice, in the DFT code (4 atoms): 5 s on 16 vCPUs (AMD EPYC).", "PBEsol single point, with a search for lower electronic states, in the DFT code, 2 runs (108 to 156 atoms): 172 to 716 s each on 16 vCPUs (Intel Xeon).", "PBEsol single point, with a search for lower electronic states, in the DFT code (108 atoms): 137 s on 8 vCPUs (AMD EPYC).", "RPBE stresses of the perfect crystal, for its lattice, in the DFT code (4 atoms): 5 s on 16 vCPUs (AMD EPYC).", "RPBE single point, with a search for lower electronic states, in the DFT code, 2 runs (108 to 156 atoms): 288 to 567 s each on 16 vCPUs (AMD EPYC, AMD EPYC 9755).", "RPBE single point, with a search for lower electronic states, in the DFT code (108 atoms): 166 s on 8 vCPUs (AMD EPYC).", "r²SCAN relaxation, in which at least one calculation stopped for want of memory, 2 runs: 225 to 2,140 s each on 8 vCPUs (AMD EPYC, Intel Xeon).", "r²SCAN relaxation (156 atoms): 402 s on 16 vCPUs (Intel Xeon).", "r²SCAN single point, with a search for lower electronic states, in the DFT code (156 atoms): 370 s on 32 vCPUs (AMD EPYC).", "PBEsol single point, with a search for lower electronic states, in the DFT code, 4 runs (156 atoms): 26 to 48 s each on one H100.", "RPBE single point, with a search for lower electronic states, in the DFT code, 4 runs (156 atoms): 28 to 62 s each on one H100.", "r²SCAN relaxation, 4 runs (156 atoms): 30 to 38 s each on one H100.", "r²SCAN single point, with a search for lower electronic states, in the DFT code (156 atoms): 251 s on one H200.", "r²SCAN single point, with a search for lower electronic states, in the DFT code, 6 runs (156 atoms): 118 to 310 s each on one H100.", "PBEsol single point, with a search for lower electronic states, in the DFT code (156 atoms): 45 s on one H200.", "RPBE single point, with a search for lower electronic states, in the DFT code (156 atoms): 47 s on one H200."]}